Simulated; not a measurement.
{"formula": "Ba3NiO4", "space_group": "R-3", "property": "electric field gradients and quadrupole couplings", "method": {"name": "r²SCAN+U (U = 2.4 eV on Ni)", "program": "our DFT code", "known_error": "In our tests on 74 crystals, none a known magnet or with a U, 83 quadrupole couplings lay typically 10% from the measured ones, but small ones can be far off, and in four salts with nearly degenerate d orbitals Fe's Mössbauer splittings were mostly 1.6 to 3 times too large."}, "notes": ["The gradients are for atoms at rest. Vzz is the tensor's principal value of largest size. A coupling is the size of eQVzz/h, for the isotope's tabulated quadrupole moment Q (Stone, IAEA, INDC(NDS)-0833, 2021). A site's number counts its element's sites in the structure's order.", "The gradient at Ni is less sure than the known error says. In our repeats of gradients over 0.3 × 10²¹ V/m² that passed our other checks, our DFT code's and VASP's sizes differed by over a quarter at 17 of 48 sites of Ni and 12 of 44 of Ir, against 4% of all others.", "The gradients are those of the magnetic state, whose order, uneven filling of the orbitals or slight distortion can give a site a gradient or an asymmetry that the structure's symmetry forbids. Where it makes a site's atoms differ, the largest is given. An NQR line leaves out the hyperfine field of that order, which would split it.", "The remaining notes are on the crystal's structure and ground state.", "In our tests on oxides of divalent Mn or Ni, the gap in r²SCAN with a U was mostly too narrow, by up to 1.8 eV.", "r²SCAN+U can choose the wrong magnetic order, or give one to a crystal that really has none."], "caution": "Some of these results are doubtful; see the notes after them.", "structure": {"cell": {"a": 7.86, "c": 16.626}, "sites": [["Ba", "18f", 0.0028, 0.4162, 0.2515], ["Ni", "6c", 0, 0, 0.2416], ["O", "3a", 0, 0, 0], ["O", "3b", 0, 0, 0.5], ["O", "18f", 0.0011, 0.7665, 0.2512]], "relaxed_in": "r²SCAN+U (U = 2.4 eV on Ni)", "starting_structure": "a calculated one from the Materials Project"}, "values": {"sites": {"Ba": {"Vzz_1e21_V_per_m2": -10.4, "asymmetry": 0.94, "isotope": "137Ba", "quadrupole_coupling_size_MHz": 59.3, "highest_NQR_line_MHz": 33.7}, "Ni": {"Vzz_1e21_V_per_m2": -5.79, "asymmetry": 0.0, "isotope": "61Ni", "quadrupole_coupling_size_MHz": 22.7, "highest_NQR_line_MHz": 11.3}, "O1": {"Vzz_1e21_V_per_m2": 1.46, "asymmetry": 0.0, "Vzz_axis": "along c", "isotope": "17O", "quadrupole_coupling_size_MHz": 0.904, "highest_NQR_line_MHz": 0.271}, "O2": {"Vzz_1e21_V_per_m2": 1.21, "asymmetry": 0.0, "Vzz_axis": "along c", "isotope": "17O", "quadrupole_coupling_size_MHz": 0.75, "highest_NQR_line_MHz": 0.225}, "O3": {"Vzz_1e21_V_per_m2": 4.24, "asymmetry": 0.09, "Vzz_axis": "at right angles to c (towards a neighbouring Ni)", "isotope": "17O", "quadrupole_coupling_size_MHz": 2.63, "highest_NQR_line_MHz": 0.786}}}, "ground_state": {"method": "r²SCAN+U", "program": "our DFT code", "energy_above_hull_meV_per_atom": null, "magnetic_order": "antiferromagnetic"}, "notes_on_the_results": {"notes": ["By Löwdin's projections, O1's p orbital along the axis of Vzz holds 1.65 electrons, and the two across it 1.67 each on average; O2's p orbital along the axis of Vzz holds 1.65 electrons, and the two across it 1.67 each on average; O3's p orbital along the axis of Vzz holds 1.62 electrons, and the two across it 1.71 each on average. These counts move charge from anions to cations, so they compare only between sites with like neighbours, and to about 0.03 electron. In our tests an imbalance of under 0.2 electron followed the gradient poorly.", "Where the asymmetry is near 1, Vzz's sign and axis say little.", "The remaining notes are on the crystal's structure and ground state.", "The crystal's relaxation began in space group R-3c with 16 atoms in the primitive cell, and didn't keep that symmetry."]}, "run_times": {"this_property": ["Our DFT code, r²SCAN+U single point with electric field gradients (32 atoms, 81 k-points, spin-polarised): 30 min on 4 vCPUs (Intel Xeon).", "Our DFT code, r²SCAN+U single point (32 atoms, 81 k-points, spin-polarised): 14 min on 4 vCPUs (Intel Xeon).", "Together these used 2.9 vCPU-hours."]}}